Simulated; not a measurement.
{"film": "Ir", "face": "Ir(111)", "precursor": "Ir(cod)Cp", "co_reactants": ["CH3OH"], "abbreviations": {"cod": "1,5-cyclooctadiene, C8H12", "CpH": "cyclopentadiene, C5H6", "Cp": "cyclopentadienyl, C5H5"}, "about": "A calculated cycle of thermal atomic layer deposition (ALD), in growth on one face of the film itself, so it says nothing of nucleation on another material. Its values are calculated, and use a measurement only where they say so. The precursor and the process may never have been tried, and volatility wasn't calculated. * marks an adsorbed species, (g) a gas and (s) a solid. Formulas show which atoms are joined, and no multiple bonds.", "caveat": "In rev-vdW-DF2's tests of this slab with Cl, CO and an adatom, a finer k-mesh than the energies' moved an energy of adsorption by up to 0.02 eV (1.0%), a wider cell (where the site was the same) by 0.05 eV (2.3%), and more held layers by 0.06 eV (2.9%), where the percentages are of those energies' mean size.", "series": ["Thermal ALD on Ir(111) with CH3OH, in which the metal's precursor changes", "Thermal ALD on Ir(111) from Ir(cod)Cp, in which the co-reactant changes", "Thermal ALD from Ir(cod)Cp and CH3OH, in which the film or its face changes"], "conditions": "Ir(cod)Cp at 10 Pa for 2 s, then CH3OH at 100 Pa for 10 s, each followed by 5 s in vacuum.", "method": {"slab": "The slab was cut from the crystal at rev-vdW-DF2's lattice (a = 3.859 Å), and is 11.1 Å thick, with its lowest 67% of atoms held.", "dft": "Plane-wave PAW DFT in our DFT code. Each adsorbed fragment and each step was calculated alone on a slab about 11 to 14 Å wide. Learned potentials proposed poses and paths, and rev-vdW-DF2 gave the structures and the adsorbates' harmonic vibrations. r²SCAN+rVV10, optB88-vdW and RPBE are single points on those. optB88-vdW is close kin to rev-vdW-DF2, so their agreement shows little. RPBE has no dispersion, and can leave a molecule unbound on those structures, which acts as a false barrier to its landing, so its kinetics means little for bulky precursors.", "network": "The steps were listed by rule: the loss of each ligand, the scissions of small fragments, chosen transfers of H and of ligands, and the ways to volatile products. A step outside that list may be faster. A metal complex or silane that any of our cycles doses is taken only in the pose in which it lands, even where a step makes it on the face. Some have a form that is lower by 0.2 to about 2 eV, so such a step can be far too slow. A larger ligand breaks down only by the one or two routes that a rough search with the learned potential PET-MAD found easiest, and takes H in one order. That choice matters: for one Ru precursor, adding other cycles' carbon fragments cut the growth 7 to 600 times, and the precursor's own deposition thousands of times.", "rates": "Harmonic transition-state theory, on the adsorbates' own modes less a saddle's lowest, with those under 50 cm⁻¹ raised to that, and ideal gases with their full entropy. There's no tunnelling, and equivalent paths count once. Diffusion and a molecule's landing in its adsorbed state are assumed to have no barrier. An atom joins or leaves a solid, with no barrier, as a bare adatom. On a flat face a lone one usually lies well above the solid, so the last ligand may leave more easily at a real step or island. A metal atom can also do so with one of the face's O, as at a kink, and in a further run with one halogen. Either can give etching, which may or may not be real. Where DFT's layers of a compound film's own elements, or of Al or Zn, gather into islands, atoms also pass straight between those and the solids, which can speed etching as well as growth, though a step's values are a lone adatom's. Other atoms first have to leave theirs.", "simulation": "Our own mean-field rate equations, with 15 sites a nm² and nothing fitted to measurements, ran from the clean face for up to 100 cycles. Residues can go on building up for thousands, so even a growth that isn't marked as still changing may later fall, or stop. By-products never return, one with a metal, Si or B but no C or H leaves no faster than its vapour pressure in that functional allows (where it isn't also a reactant, and the calculated solids and 100 Pa of O2 can make it up; RPBE's is often many powers of ten above the others', and can give false etching), and the face keeps its structure. In a cycle, residues stay on top and block the face, and a solid that their chemical potentials favour is only noted. The precursor was also run by itself, on the steps that all its cycles on this face share, and once more with its metal's carbides, nitrides, oxides and phosphides free to grow and one atomic layer of the film within reach. Any carbon of its own can also become graphite, with no barrier, in a third such run, and in no other. In those three its own O, and its N except on a nitride, are crowded as its other fragments are. No other solid has a surface of its own, so the model can miss the growth of an oxide that ends a real window. The cycles ended sooner only where they repeated exactly, or were very slow to integrate. Any others are marked as still changing if their deposit varied by over 5% plus 0.005 atoms a nm² in the last 30, unless they swing. A swing's mean can depend on the time steps. Bare foreign adatoms that are under 1e-20 a site name no solid, unless the face also holds islands of them, or bare carbon chains.", "crowding": "A fragment's binding weakens as in DFT's layers of it, or of one with the same two or more atoms other than H, and steeply beyond the densest, which a small cell can make too sharp for a large ligand. Any other, and NH3, is raised by the layer's spreading pressure times its van der Waals footprint, and if it's volatile by at most its binding. Any attraction in DFT's layers is left out, unless single atoms gather into islands. A gas with a calculated vapour pressure counts as volatile above 1e-4 Pa, a sharp switch that can itself start or stop the growth. Only this cycle's own layers lend their curves, so another cycle on this face may crowd the same fragment differently. A molecule that may lie on top of the layer takes almost no room, so one that evaporates slowly can pile up past a layer. A metal complex's saddle is raised as its reactants are, and any other by the mean of its two sides. There are no hydrogen bonds between unlike species, so NH3 and H2O are hindered too much. In 5678 of our rev-vdW-DF2 calculations of a fragment or a saddle in a layer of another, made after this rule was chosen, the mean rise was 0.52 eV, and 0.80 eV by this rule, whose mean error was 0.50 eV (77% of the rises' mean size). 40% of those layers were of O, CO, Cl or F, and 75% on pure metals. A full layer can jam, since a step's products need their whole size in it, which can give a false lack of growth. Growth can be very sensitive to those sizes: making one residue 7% smaller cut one cycle's a hundredfold, and giving fragments that differ only in H their own sizes, in place of one, moved some onsets by over 200 K, in several functionals alike. The model also assumes that H crowds only H, that bare metal atoms crowd only each other, that a co-reactant's own O, N, halogen, Si, B, Al or Zn species crowd only each other (but for O beside a halide or oxide precursor), and that all the rest crowd each other. In DFT's layers those groups do crowd each other. The assumption stands in for a real layer's defects and for reactions on top of it, so the groups' amounts can add up to more than a real face holds. One further run has a single group. Where a layer was calculated in two cells, and its lone fragment binds more strongly in the wider one than in the narrower, that gain is left out, as is any smaller repulsion."}, "checks_against_measurements": ["This model missed our pass mark against published processes (70% of each outcome right, and temperatures within 50 K, better than guessing their median and 75% in order). So did an earlier version, whose cases guided its changes. It ran at its own doses, on flat faces, and is fitted to no case, but wasn't built blind to any. Growth counted, self-limited or not, at any temperature that the paper tried, unless one foreign solid stayed favoured. The figures are rev-vdW-DF2's. Its new cases are too few for a pass. Of 6 processes that grew the metal, it grew it in 3, but all of those are just old cases with one more dose. In 6 that grew an oxide or a nitride, it grew no metal, but nothing else either. For 7 precursors, its temperatures of decomposition were a mean 219 K from the published ones (42% of the absolute temperature; +162 K with its sign), or 120 K (23%; +40 K) if their carbon can become graphite, against 85 K for guessing their median. Many of the published ones are only upper bounds, and one is disputed. On the old cases, which are no test of the changes, it grew the metal in 19 of the 24 that did (RPBE in 4, and rev-vdW-DF2 in 2 if every adsorbate crowds every other), and wrongly in 3 of the 11 that didn't. It was off by 78 K (16%; +58 K) in 18 lowest reported temperatures of growth, against 47 K for guessing, and by 267 K (50%; +255 K) in 8 of decomposition, or 126 K (24%; +37 K) with graphite, against 86 K. Temperatures outside 50 to 650 °C count as those ends, and without graphite 9 of the 15 precursors didn't decompose below 650 °C. Most of the processes that grew the metal burn the ligands of Ru, Rh or Ir, and none confirms the model's growth from a chloride, or of a silicide or an aluminide.", "Against the tabulated enthalpies of 26 whole reactions of 12 precursors (halides, carbonyls and RuO₄), for each molecule of precursor, the mean absolute error was 1.57 eV (47% of the mean size) in rev-vdW-DF2, 1.59 (47%) in r²SCAN+rVV10, 1.94 (57%) in optB88-vdW and 1.76 (52%) in RPBE. Every one was too far uphill in every method, so the methods' spread doesn't show this error. VASP repeated three of them in all but RPBE, and was a further 0.05 to 0.36 eV uphill (2% to 13% of the error). In rev-vdW-DF2, 93 differences between them of over 0.3 eV (5.1 on average) were 15% off, and 95% had the right sign. So rev-vdW-DF2 missed our pass mark (0.5 eV and 15%). For 3 that burn two precursors' ligands, the mean absolute error was 5.53 eV (8.9% of the mean size) in rev-vdW-DF2, 4.46 (7.1%) in r²SCAN+rVV10, 5.67 (9.1%) in optB88-vdW and 4.88 (7.8%) in RPBE. So rev-vdW-DF2 missed our pass mark (the same).", "Against 15 barriers of small molecules on Ru, Rh, Ir and NiAl, derived from measurements (three are those of functionals that match molecular beams, one of them RPBE), the mean absolute error was 0.41 eV (46% of the mean size) in rev-vdW-DF2, 0.50 (55%) in r²SCAN+rVV10, 0.35 (39%) in optB88-vdW and 0.16 (18%) in RPBE. On average rev-vdW-DF2 put the 7 from the gas 0.56 eV (77%) too low, the 5 splittings on the surface 0.29 eV (31%) too low and the 3 recombinations 0.28 eV (22%) too high. In rev-vdW-DF2, 29 differences between them of over 0.2 eV (0.87 on average) were 58% off, and 86% had the right sign. So rev-vdW-DF2 missed our pass mark (0.2 eV and 25%, with differences under 50% off and 85% right in sign). RPBE met it. Trends between faces are barely tested. No measured case had a halogen, a precursor or a large ligand, or was on Mo or a silicide.", "Against 9 binding energies of H, O and small molecules on Ru, Rh and Ir, derived from measurements, the mean absolute error was 0.33 eV (29% of the mean size) in rev-vdW-DF2, 0.49 (43%) in r²SCAN+rVV10, 0.33 (29%) in optB88-vdW and 0.29 (25%) in RPBE. In rev-vdW-DF2, all of them were too strong. RPBE's error is mostly that of NH₃ and two alkanes, which it binds too weakly or not at all. In rev-vdW-DF2, 7 differences between them of over 0.2 eV (0.61 on average) were 25% off, and 100% had the right sign. So rev-vdW-DF2 missed our pass mark (0.2 eV and 25%, with differences under 50% off and 85% right in sign). Trends between faces are barely tested. No measured case had a halogen, a precursor or a large ligand, or was on Mo or a compound."], "this_network": {"fragments": 82, "steps": {"with a saddle": 111, "with no saddle on their lowest proposed path": 1, "with an estimated top": 3}, "layers": 13}, "how_steps_are_given": "Each functional's list is the reaction energy and the barrier (electronic, in eV), and log10 of the rate constant per second at 200, 300 and 400 °C. All are for the bare face, and count from reactants that lie apart, so crowding changes them. A rate is the constant times each reactant's coverage, and a landing's is for one site at its dose's pressure. The bonds and the prefactor are rev-vdW-DF2's, and the prefactor goes with the electronic barrier at 300 °C. The lists of fastest steps rank only scissions, chosen transfers and desorption, and not additions or most other reverse steps, which may be faster.", "cycle": {"simulation": "rev-vdW-DF2's at 400 °C", "outcome": "no growth of Ir, with solid C favoured", "route": "A closed route for one unit of film, which doesn't run at any useful rate. It's pieced together from the commonest steps in any of that simulation's cycles, with a preference for taking up a co-reactant and for ordinary by-products.", "net": {"reaction": "Ir(cod)Cp(g) + 1/2 CH3OH(g) → Ir(s) + cod(g) + CpH(g) + 1/2 HCHO(g)", "electronic energy, and free energy at 200, 300 and 400 °C with each gas at 1 bar, in eV": {"rev-vdW-DF2": [0.43, -0.57, -0.77, -0.96], "r²SCAN+rVV10": [0.59, -0.42, -0.61, -0.8], "optB88-vdW": [0.33, -0.68, -0.87, -1.06], "RPBE": [0.15, -0.85, -1.04, -1.23]}, "agreement": "The functionals agree on the sign at 300 °C, where they differ by up to 0.43 eV, or 52% of its mean size.", "by_other_methods": {"about": "Enthalpy at 298 K, partly from measurement. The gases and the solid's free atoms are in each method, in Gaussians, with rev-vdW-DF2's vibrations. The atoms condense by their elements' measured enthalpies of sublimation (CRC Handbook, 2000), and a compound forms from its elements in rev-vdW-DF2. It has no spin–orbit coupling, whose lowering of a heavy atom would put deposition further downhill. No rate or simulation uses it. Against the tabulated enthalpies of 12 reductions of gaseous halides and oxides by H₂, the mean absolute error was 0.46 eV (20% of the mean size) in ωB97M-V, 0.55 (23%) in ωB97M(2) and 0.35 (15%) in CCSD(T). So ωB97M-V missed our pass mark (0.5 eV and 15%). On the 26 reactions by which the slabs' methods were checked, the mean absolute error was 0.72 eV (21% of the mean size) in ωB97M-V, 0.85 (25%) in ωB97M(2) and 0.32 (9.4%) in CCSD(T). On the 3 that burn ligands, the mean absolute error was 1.68 eV (2.7% of the mean size) in ωB97M-V, 1.68 (2.7%) in ωB97M(2) and 0.32 (2.1%) in CCSD(T) (on the 1 that gave a value). No scored case had Rh or Ir.", "enthalpy_at_25_°C_eV": {"CCSD(T)": 0.89, "ωB97M-V": 0.63, "ωB97M(2)": 1.51}}}, "doses": [{"dose": "Ir(cod)Cp", "sum": "Ir(cod)Cp(g) + 1/2 CCH2CH2CCCHCHC* → Ir(s) + cod(g) + CpH(g) + CCHCHC*", "steps": [{"step": "Ir(cod)Cp(g) → Ir(cod)(Cp)*", "rev-vdW-DF2": [-1.22, 0.0, 3.6, 3.6, 3.5], "r²SCAN+rVV10": [-1.56, 0.0, 3.6, 3.6, 3.5], "optB88-vdW": [-1.28, 0.0, 3.6, 3.6, 3.5], "RPBE": [0.5, 0.5, -6.6, -5.7, -4.9]}, {"step": "Ir(cod)(Cp)* → Ir(cyclo[CCHCHCHCH])(cod)* + H*", "rev-vdW-DF2": [-2.82, 0.0, 12.9, 12.8, 12.8], "r²SCAN+rVV10": [-3.14, 0.0, 13.0, 12.9, 12.9], "optB88-vdW": [-2.65, 0.01, 12.8, 12.8, 12.8], "RPBE": [-1.84, 0.04, 12.5, 12.5, 12.6], "bonds_at_the_saddle": "C–H 1.34 Å", "log10_prefactor": 12.9}, {"step": "Ir(cyclo[CCHCHCHCH])(cod)* → Ir(cod)* + cyclo[CCHCHCHCH]*", "rev-vdW-DF2": [0.53, 0.65, 6.7, 7.9, 8.7], "r²SCAN+rVV10": [0.52, 0.68, 6.4, 7.7, 8.5], "optB88-vdW": [0.52, 0.54, 7.9, 8.8, 9.5], "RPBE": [0.31, 0.46, 8.7, 9.6, 10.1], "bonds_at_the_saddle": "Ir–C 2.81 Å", "log10_prefactor": 13.6}, {"step": "Ir(cod)* → Ir(cyclo[CCH2CH2CHCHCH2CH2CH])* + H*", "rev-vdW-DF2": [-0.17, 0.68, 6.3, 7.3, 8.0], "r²SCAN+rVV10": [-0.32, 0.57, 7.5, 8.2, 8.8], "optB88-vdW": [-0.05, 0.84, 4.6, 5.8, 6.7], "RPBE": [0.31, 1.16, 1.1, 3.0, 4.3], "bonds_at_the_saddle": "C–H 1.44 Å", "log10_prefactor": 13.2}, {"step": "Ir(cyclo[CCH2CH2CHCHCH2CH2CH])* → Ir* + cyclo[CCH2CH2CHCHCH2CH2CH]*", "note": "Its top is the highest of several saddles.", "rev-vdW-DF2": [1.13, 1.83, -5.1, -1.8, 0.5], "r²SCAN+rVV10": [1.2, 1.95, -6.4, -2.9, -0.4], "optB88-vdW": [1.15, 1.72, -4.0, -0.9, 1.3], "RPBE": [1.54, 1.99, -6.8, -3.2, -0.7], "bonds_at_the_saddle": "Ir–C 2.68 Å", "log10_prefactor": 14.2}, {"step": "CCH2CH2CCCHCHC* → CCH2CH2C* + CCHCHC*", "times": "1/2", "rev-vdW-DF2": [-0.35, 1.54, -2.4, 0.3, 2.3], "r²SCAN+rVV10": [-0.51, 1.61, -3.2, -0.3, 1.7], "optB88-vdW": [-0.17, 1.6, -3.1, -0.3, 1.8], "RPBE": [-0.23, 1.59, -3.0, -0.1, 1.9], "bonds_at_the_saddle": "C–C 1.94 Å", "log10_prefactor": 13.9}, {"step": "CCH2CH2C* → CCH2CHC* + H*", "times": "1/2", "rev-vdW-DF2": [0.28, 0.99, 3.7, 5.4, 6.5], "r²SCAN+rVV10": [0.16, 0.93, 4.4, 5.9, 6.9], "optB88-vdW": [0.35, 1.08, 2.8, 4.6, 5.9], "RPBE": [0.43, 1.15, 2.1, 4.0, 5.3], "bonds_at_the_saddle": "C–H 1.63 Å", "log10_prefactor": 14.1}, {"step": "CCH2CHC* → CCHCHC* + H*", "times": "1/2", "rev-vdW-DF2": [-0.14, 0.8, 5.8, 7.1, 8.0], "r²SCAN+rVV10": [-0.23, 0.75, 6.4, 7.6, 8.4], "optB88-vdW": [-0.08, 0.9, 4.8, 6.2, 7.3], "RPBE": [-0.02, 0.93, 4.5, 6.0, 7.0], "bonds_at_the_saddle": "C–H 1.47 Å", "log10_prefactor": 14.1}, {"step": "cyclo[CCH2CH2CHCHCH2CH2CH]* + H* → cod*", "rev-vdW-DF2": [0.43, 0.55, 6.8, 7.9, 8.6], "r²SCAN+rVV10": [0.46, 0.55, 6.9, 7.9, 8.6], "optB88-vdW": [0.35, 0.6, 6.4, 7.5, 8.3], "RPBE": [0.35, 0.57, 6.6, 7.7, 8.4], "bonds_at_the_saddle": "C–H 1.46 Å", "log10_prefactor": 12.7}, {"step": "cod* → cod(g)", "rev-vdW-DF2": [2.07, 2.07, -2.9, 0.9, 3.6], "r²SCAN+rVV10": [2.54, 2.54, -7.9, -3.2, 0.1], "optB88-vdW": [1.95, 1.95, -1.6, 2.0, 4.5], "RPBE": [-0.05, 0.0, 13.0, 13.1, 13.1], "log10_prefactor": 19.2}, {"step": "cyclo[CCHCHCHCH]* + H* → (Cp)*", "rev-vdW-DF2": [-0.6, 0.55, 7.6, 8.6, 9.3], "r²SCAN+rVV10": [-0.56, 0.6, 7.1, 8.2, 8.9], "optB88-vdW": [-0.66, 0.55, 7.6, 8.6, 9.3], "RPBE": [-0.68, 0.53, 7.8, 8.8, 9.5], "bonds_at_the_saddle": "C–H 1.57 Å", "log10_prefactor": 13.4}, {"step": "(Cp)* + H* → CpH*", "rev-vdW-DF2": [0.94, 3.0, 4.7, 5.9], "r²SCAN+rVV10": [0.46, 0.98, 2.5, 4.3, 5.6], "optB88-vdW": [0.29, 0.99, 2.5, 4.3, 5.6], "RPBE": [0.26, 0.93, 3.0, 4.8, 6.0], "bonds_at_the_saddle": "C–H 1.46 Å", "log10_prefactor": 13.0}, {"step": "CpH* → CpH(g)", "rev-vdW-DF2": [2.48, 2.48, -7.1, -2.6, 0.5], "r²SCAN+rVV10": [2.87, 2.87, -11.3, -6.1, -2.5], "optB88-vdW": [2.35, 2.35, -5.7, -1.5, 1.4], "RPBE": [0.99, 0.99, 8.7, 10.4, 11.6], "log10_prefactor": 19.2}, {"step": "Ir* → Ir(s)", "reaction_energy_eV": {"rev-vdW-DF2": -1.83, "r²SCAN+rVV10": -1.93, "optB88-vdW": -1.73, "RPBE": -1.72}}]}, {"dose": "CH3OH", "sum": "CCHCHC* + 1/2 CH3OH(g) → 1/2 CCH2CH2CCCHCHC* + 1/2 HCHO(g)", "steps": [{"step": "CH3OH(g) → CH3OH*", "times": "1/2", "rev-vdW-DF2": [-0.71, 0.0, 5.2, 5.1, 5.1], "r²SCAN+rVV10": [-0.9, 0.0, 5.2, 5.1, 5.1], "optB88-vdW": [-0.73, 0.0, 5.2, 5.1, 5.1], "RPBE": [-0.04, 0.0, 1.5, 1.7, 1.8]}, {"step": "CH3OH* → CH2OH* + H*", "times": "1/2", "rev-vdW-DF2": [-0.22, 0.72, 6.8, 7.9, 8.7], "r²SCAN+rVV10": [-0.32, 0.75, 6.5, 7.7, 8.5], "optB88-vdW": [-0.16, 0.81, 5.9, 7.1, 8.1], "RPBE": [-0.01, 0.75, 6.5, 7.7, 8.5], "bonds_at_the_saddle": "C–H 1.53 Å", "log10_prefactor": 14.3}, {"step": "CH2OH* → HCHO* + H*", "times": "1/2", "rev-vdW-DF2": [0.01, 0.7, 7.2, 8.1, 8.8], "r²SCAN+rVV10": [-0.02, 0.78, 6.3, 7.4, 8.2], "optB88-vdW": [0.03, 0.73, 6.8, 7.8, 8.6], "RPBE": [0.12, 0.77, 6.4, 7.5, 8.3], "bonds_at_the_saddle": "O–H 1.43 Å", "log10_prefactor": 14.3}, {"step": "CCHCHC* + H* → CCH2CHC*", "times": "1/2", "rev-vdW-DF2": [0.14, 0.94, 3.0, 4.7, 5.9], "r²SCAN+rVV10": [0.23, 0.98, 2.5, 4.3, 5.5], "optB88-vdW": [0.08, 0.98, 2.5, 4.3, 5.6], "RPBE": [0.02, 0.95, 2.8, 4.6, 5.8], "bonds_at_the_saddle": "C–H 1.47 Å", "log10_prefactor": 12.9}, {"step": "CCH2CHC* + H* → CCH2CH2C*", "times": "1/2", "rev-vdW-DF2": [-0.28, 0.71, 5.5, 6.8, 7.7], "r²SCAN+rVV10": [-0.16, 0.78, 4.9, 6.3, 7.2], "optB88-vdW": [-0.35, 0.73, 5.4, 6.7, 7.6], "RPBE": [-0.43, 0.72, 5.5, 6.8, 7.7], "bonds_at_the_saddle": "C–H 1.63 Å", "log10_prefactor": 13.1}, {"step": "CCH2CH2C* + CCHCHC* → CCH2CH2CCCHCHC*", "times": "1/2", "rev-vdW-DF2": [0.35, 1.89, -6.7, -3.2, -0.7], "r²SCAN+rVV10": [0.51, 2.12, -9.2, -5.3, -2.5], "optB88-vdW": [0.17, 1.77, -5.5, -2.2, 0.1], "RPBE": [0.23, 1.82, -6.0, -2.6, -0.3], "bonds_at_the_saddle": "C–C 1.94 Å", "log10_prefactor": 13.4}, {"step": "HCHO* → HCHO(g)", "times": "1/2", "rev-vdW-DF2": [1.08, 1.08, 7.0, 8.8, 10.0], "r²SCAN+rVV10": [1.33, 1.33, 4.3, 6.6, 8.1], "optB88-vdW": [1.03, 1.03, 7.5, 9.2, 10.4], "RPBE": [0.27, 0.27, 13.0, 13.1, 13.1], "log10_prefactor": 18.3}]}]}, "competing_reactions": {"fastest_steps_of_each_reactant_and_ligand": {"Ir(cod)(Cp)*": [{"step": "Ir(cod)(Cp)* → Ir(cyclo[CCHCHCHCH])(cod)* + H*", "values": "as above"}, {"step": "Ir(cod)(Cp)* → Ir(cyclo[CCH2CH2CHCHCH2CH2CH])(Cp)* + H*", "rev-vdW-DF2": [-2.67, 9.7, 10.1, 10.4], "r²SCAN+rVV10": [-3.0, 0.2, 11.5, 11.6, 11.6], "optB88-vdW": [-2.5, 0.62, 7.0, 7.9, 8.5], "RPBE": [-1.42, 1.46, -2.0, 0.5, 2.2], "bonds_at_the_saddle": "C–H 1.35 Å", "log10_prefactor": 13.3}, {"step": "Ir(cod)(Cp)* → Ir(cod)Cp(g)", "rev-vdW-DF2": [1.22, 1.22, 4.9, 7.2, 8.8], "r²SCAN+rVV10": [1.56, 1.56, 1.3, 4.2, 6.2], "optB88-vdW": [1.28, 1.28, 4.2, 6.6, 8.3], "RPBE": [-0.5, 0.0, 13.0, 13.1, 13.1], "log10_prefactor": 17.9}], "CH3OH*": [{"step": "CH3OH* → CH3OH(g)", "rev-vdW-DF2": [0.71, 0.71, 9.6, 10.7, 11.4], "r²SCAN+rVV10": [0.9, 0.9, 7.5, 9.0, 10.0], "optB88-vdW": [0.73, 0.73, 9.4, 10.5, 11.3], "RPBE": [0.04, 0.04, 13.0, 13.1, 13.1], "log10_prefactor": 16.9}, {"step": "CH3OH* → CH2OH* + H*", "values": "as above"}, {"step": "CH3OH* → CH3O* + H*", "rev-vdW-DF2": [0.16, 0.7, 6.9, 7.8, 8.5], "r²SCAN+rVV10": [0.09, 0.77, 6.2, 7.2, 8.0], "optB88-vdW": [0.17, 0.73, 6.6, 7.6, 8.3], "RPBE": [0.81, 5.7, 6.9, 7.7], "bonds_at_the_saddle": "O–H 1.46 Å", "log10_prefactor": 14.0}], "cod*": [{"step": "cod* → cyclo[CCH2CH2CHCHCH2CH2CH]* + H*", "rev-vdW-DF2": [-0.43, 0.13, 12.6, 12.6, 12.6], "r²SCAN+rVV10": [-0.46, 0.09, 13.0, 12.9, 12.9], "optB88-vdW": [-0.35, 0.25, 11.3, 11.5, 11.7], "RPBE": [-0.35, 0.22, 11.5, 11.8, 11.9], "bonds_at_the_saddle": "C–H 1.46 Å", "log10_prefactor": 13.7}, {"step": "cod* → cod(g)", "values": "as above"}], "(Cp)*": [{"step": "(Cp)* → cyclo[CCHCHCHCH]* + H*", "rev-vdW-DF2": [0.6, 1.15, 2.8, 4.7, 6.0], "r²SCAN+rVV10": [0.56, 1.15, 2.8, 4.7, 6.0], "optB88-vdW": [0.66, 1.21, 2.1, 4.1, 5.6], "RPBE": [0.68, 1.21, 2.2, 4.2, 5.6], "bonds_at_the_saddle": "C–H 1.57 Å", "log10_prefactor": 14.8}, {"step": "(Cp)* → CHCHCHCHCH*", "rev-vdW-DF2": [0.11, 1.13, 1.6, 3.7, 5.1], "r²SCAN+rVV10": [0.09, 1.17, 1.3, 3.4, 4.8], "optB88-vdW": [0.15, 1.19, 1.0, 3.2, 4.7], "RPBE": [0.19, 1.21, 0.9, 3.0, 4.5], "bonds_at_the_saddle": "C–C 2.02 Å", "log10_prefactor": 13.6}]}, "the_precursor_alone": {"about": "One dose and purge of the precursor on the clean face at 400 °C, in rev-vdW-DF2's simulation.", "gases_given_off_less_taken_up_per_nm2": {"H2(g)": 7.1, "Ir(cod)Cp(g)": -1.4}, "left_on_each_nm2": {"CCHCHC*": 2.6, "CCHCHCHC*": 1.4, "CCH2CH2CCCHCHC*": 0.14}, "one_of_its_routes": "Ir(cod)Cp(g) → Ir(s) + CCHCHCHC* + 2 CCHCHC* + 5 H2(g)", "steps": [{"step": "Ir(cod)Cp(g) → Ir(cod)(Cp)*", "values": "as above"}, {"step": "Ir(cod)(Cp)* → Ir(cyclo[CCHCHCHCH])(cod)* + H*", "values": "as above"}, {"step": "Ir(cyclo[CCHCHCHCH])(cod)* → Ir(cod)* + cyclo[CCHCHCHCH]*", "values": "as above"}, {"step": "Ir(cod)* → Ir(cyclo[CCH2CH2CHCHCH2CH2CH])* + H*", "values": "as above"}, {"step": "Ir(cyclo[CCH2CH2CHCHCH2CH2CH])* → Ir* + cyclo[CCH2CH2CHCHCH2CH2CH]*", "values": "as above"}, {"step": "cyclo[CCH2CH2CHCHCH2CH2CH]* → cyclo[CCH2CH2CHCCH2CH2CH]* + H*", "rev-vdW-DF2": [-0.47, 0.14, 12.6, 12.7, 12.7], "r²SCAN+rVV10": [-0.57, 0.07, 13.0, 13.1, 13.1], "optB88-vdW": [-0.37, 0.25, 11.4, 11.7, 11.8], "RPBE": [-0.28, 0.3, 10.9, 11.2, 11.5], "bonds_at_the_saddle": "C–H 1.40 Å", "log10_prefactor": 13.9}, {"step": "cyclo[CCH2CH2CHCCH2CH2CH]* → cyclo[CCH2CH2CHCCHCH2CH]* + H*", "rev-vdW-DF2": [-0.38, 0.32, 10.5, 11.0, 11.3], "r²SCAN+rVV10": [-0.43, 0.3, 10.7, 11.1, 11.4], "optB88-vdW": [-0.33, 0.41, 9.6, 10.2, 10.7], "RPBE": [-0.3, 0.4, 9.7, 10.3, 10.7], "bonds_at_the_saddle": "C–H 1.51 Å", "log10_prefactor": 13.8}, {"step": "cyclo[CCH2CH2CHCCHCH2CH]* → cyclo[CCCH2CH2CCHCH2CH]* + H*", "rev-vdW-DF2": [-0.29, 0.32, 10.6, 11.1, 11.4], "r²SCAN+rVV10": [-0.42, 0.21, 11.7, 12.0, 12.2], "optB88-vdW": [-0.24, 0.41, 9.7, 10.3, 10.8], "RPBE": [-0.27, 10.2, 10.8, 11.2], "bonds_at_the_saddle": "C–H 1.46 Å", "log10_prefactor": 13.9}, {"step": "cyclo[CCCH2CH2CCHCH2CH]* → cyclo[CCCH2CH2CCCH2CH]* + H*", "rev-vdW-DF2": [-0.07, 0.69, 6.9, 8.0, 8.8], "r²SCAN+rVV10": [-0.18, 0.62, 7.6, 8.6, 9.3], "optB88-vdW": [-0.02, 0.77, 6.0, 7.3, 8.2], "RPBE": [-0.04, 0.74, 6.3, 7.5, 8.4], "bonds_at_the_saddle": "C–H 1.39 Å", "log10_prefactor": 14.0}, {"step": "cyclo[CCCH2CH2CCCH2CH]* → CCH2CH2CCCH2CHC*", "rev-vdW-DF2": [-0.8, 1.03, 2.8, 4.6, 5.9], "r²SCAN+rVV10": [-0.93, 1.01, 2.9, 4.7, 6.0], "optB88-vdW": [-0.78, 1.07, 2.3, 4.3, 5.6], "RPBE": [-0.93, 1.03, 2.8, 4.6, 5.9], "bonds_at_the_saddle": "C–C 1.93 Å", "log10_prefactor": 13.6}, {"step": "CCH2CH2CCCH2CHC* → CCH2CH2CCCHCHC* + H*", "rev-vdW-DF2": [0.07, 1.09, 3.6, 5.4, 6.6], "r²SCAN+rVV10": [0.11, 1.2, 2.4, 4.3, 5.7], "optB88-vdW": [0.02, 1.11, 3.4, 5.1, 6.4], "RPBE": [0.02, 1.12, 3.2, 5.0, 6.3], "bonds_at_the_saddle": "C–H 1.46 Å", "log10_prefactor": 14.9}, {"step": "CCH2CH2CCCHCHC* → CCH2CH2C* + CCHCHC*", "values": "as above"}, {"step": "cyclo[CCHCHCHCH]* → CHCHCHCHC*", "rev-vdW-DF2": [-0.77, 0.88, 4.1, 5.6, 6.8], "r²SCAN+rVV10": [-0.87, 0.86, 4.3, 5.9, 7.0], "optB88-vdW": [-0.73, 0.92, 3.6, 5.3, 6.5], "RPBE": [-0.75, 0.9, 3.9, 5.5, 6.7], "bonds_at_the_saddle": "C–C 2.00 Å", "log10_prefactor": 13.4}, {"step": "CHCHCHCHC* → CCHCHCHC* + H*", "rev-vdW-DF2": [-0.17, 0.52, 9.1, 9.9, 10.5], "r²SCAN+rVV10": [-0.21, 0.49, 9.4, 10.2, 10.7], "optB88-vdW": [-0.2, 0.55, 8.8, 9.7, 10.3], "RPBE": [-0.25, 0.49, 9.4, 10.1, 10.7], "bonds_at_the_saddle": "C–H 1.32 Å", "log10_prefactor": 14.4}, {"step": "CCH2CH2C* → CCH2CHC* + H*", "values": "as above"}, {"step": "CCH2CHC* → CCHCHC* + H*", "values": "as above"}, {"step": "2 H* → H2*", "times": "5", "rev-vdW-DF2": [0.96, 1.01, 4.0, 6.0, 7.3], "r²SCAN+rVV10": [1.18, 1.19, 2.2, 4.4, 6.0], "optB88-vdW": [0.88, 0.95, 4.7, 6.5, 7.8], "RPBE": [0.77, 0.93, 4.9, 6.7, 7.9], "bonds_at_the_saddle": "H–H 0.76 Å", "log10_prefactor": 14.9}, {"step": "H2* → H2(g)", "times": "5", "rev-vdW-DF2": [0.05, 0.05, 11.1, 11.0, 11.0], "r²SCAN+rVV10": [0.06, 0.06, 11.0, 10.9, 10.9], "optB88-vdW": [0.06, 0.06, 11.0, 10.9, 10.9], "RPBE": [-0.02, 0.0, 11.8, 11.6, 11.5], "log10_prefactor": 11.4}, {"step": "Ir* → Ir(s)", "values": "as above"}]}, "by_thermodynamics": {"about": "Each reactant's most favourable overall reaction by itself or with the film, whatever its rate, among the calculated solids and this network's gases, by rev-vdW-DF2's free energy at 300 °C.", "Ir(cod)Cp": {"reaction": "Ir(cod)Cp(g) → Ir(s) + 35/4 C(s) + 17/4 CH4(g)", "electronic energy, and free energy at 200, 300 and 400 °C with each gas at 1 bar, in eV": {"rev-vdW-DF2": [-5.72, -8.02, -8.45, -8.87], "r²SCAN+rVV10": [-5.9, -8.21, -8.64, -9.05], "optB88-vdW": [-5.9, -8.2, -8.63, -9.05], "RPBE": [-4.98, -7.28, -7.71, -8.12]}, "agreement": "The functionals agree on the sign at 300 °C, where they differ by up to 0.93 eV, or 11% of its mean size."}, "CH3OH": {"reaction": "CH3OH(g) → 1/4 CO2(g) + 3/4 CH4(g) + 1/2 H2O(g)", "electronic energy, and free energy at 200, 300 and 400 °C with each gas at 1 bar, in eV": {"rev-vdW-DF2": [-0.68, -0.99, -1.04, -1.09], "r²SCAN+rVV10": [-0.7, -1.01, -1.06, -1.11], "optB88-vdW": [-0.68, -0.99, -1.04, -1.1], "RPBE": [-0.78, -1.09, -1.15, -1.2]}, "agreement": "The functionals agree on the sign at 300 °C, where they differ by up to 0.11 eV, or 10% of its mean size."}}, "decomposition_in_the_gas": {"method": "Single points in Gaussian bases in our DFT code, on PBE0-D3(BJ) structures, for the single steps that a search with the learned potential OrbMol-v2 found likeliest. Saddles have transition-state theory's rates, and bonds that break without one a ceiling, from rejoining at every collision. The rates are for 10 Pa of the vapour in 100 Pa of N2, and are forward ones alone, so less is lost where the products rejoin. Surfaces, chains and routes of several steps aren't counted, and can be far faster. Against 5 measured rates of silanes' and aluminium alkyls' eliminations at high pressure, the rates were off by a mean factor of 18.1 in ωB97M-V, 19.8 in PBE0-D3(BJ) and 86.0 in r²SCAN-D4. As free-energy barriers, in ωB97M-V, 8 differences between them of over 0.2 eV (0.68 on average) were 29% off, and 100% had the right sign. So ωB97M-V missed our pass mark (tenfold, with differences under 50% off and 85% right in sign). No transition metal's rate was checked, nor the slowing at low pressure. These rates aren't in the simulation.", "Ir(cod)Cp": {"fastest_at_400_°C": "Ir(cod)Cp → Ir(cyclo[CH2CH2CHCHCH2CHCHCH])Cp + H", "doubts": ["A cyclic diene can pass its hydrogens to the metal and on to another ligand, or lose them as H2, in several steps, which the total lacks."], "log10 of a ceiling on the calculated channels' forward rate per second at 200, 300 and 400 °C": {"ωB97M-V": [-25.0, -17.6, -12.3], "PBE0-D3(BJ)": [-23.2, -16.1, -11.0], "r²SCAN-D4": [-22.3, -15.3, -10.4], "ωB97M(2)": [-25.1, -17.7, -12.4]}}, "CH3OH": {"fastest_at_400_°C": "CH3OH → CH3 + OH", "log10 of a ceiling on the calculated channels' forward rate per second at 200, 300 and 400 °C": {"ωB97M-V": [-27.2, -20.1, -15.0], "PBE0-D3(BJ)": [-26.3, -19.3, -14.4], "r²SCAN-D4": [-24.5, -17.9, -13.2], "ωB97M(2)": [-27.5, -20.3, -15.2], "CCSD(T)": [-26.8, -19.7, -14.8]}}}}, "simulated_growth": {"about": "Simulated every 25 °C. Growth is the metal's atoms a nm² in the last cycle, and counts from 0.15. It's unlimited, as in chemical vapour deposition, if it's over 30 or if a dose of the precursor by itself still deposits over a quarter as much after 200 to 1,900 s of it, on the shared steps, which lack any traps or routes that this cycle's add. That deposit may then still be changing, by tenfold or more. What one reactant deposits otherwise is named at about that share, and etching is a net loss of the metal. Such rates assume an endless supply of gas. Self-limited growth needn't be saturated, since the cycle may clear the residues that stop a reactant by itself. A window is where growth is self-limited, the metal's share of the deposit is within 9 at.% of the film's, the precursor doesn't go on depositing with its residues, and no foreign solid is named. One is named only if it's favoured at the end of every dose (in unlimited growth, of the precursor's), among the elements and the incomplete set of compounds, nearly all binary, that were calculated. The face also has to hold over one atom a nm² of each of its foreign elements, even if only in whole ligands, so a solid may be favoured within a window too. Of several, the one that gains most for each of its atoms is named, though another may be more stable. All four functionals put every checked deposition from a halide, a carbonyl or RuO4 too far uphill, by about half of its enthalpy's mean size, so a lack of growth, or etching, may be false even where they agree.", "doubt": "The precursor's carbon has no sink in the model's main runs, so any that stays shuts the face, and limits the growth by assumption. A lack of deposition by the precursor alone, or a window's upper end, is therefore no sign that it's stable. In the other limit, if its carbon can also become graphite with no barrier, which may be too easy, the precursor alone first goes on depositing at 450 °C in rev-vdW-DF2. Only bare C atoms and chains become graphite, so any other fragments can jam the face, and delay that by over 100 K.", "rev-vdW-DF2": {"outcomes": {"50 to 650 °C": "no growth of Ir, with solid C favoured"}, "°C": [100, 150, 200, 250, 300, 350, 400], "Ir in a cycle": [0, 0, 0, 0.0054, 0, 0, 0], "Ir from the precursor alone, with no sink for its carbon": [0, 0, 0, 0.0053, 0.0059, 0, 0], "Ir from the precursor alone, if its residues can form solids, and its carbon graphite, with no barrier": [0, 0, 0, 0.0053, 0.0059, 0, 0], "C left in broken ligands by its first dose": [8.3, 8.4, 8.6, 11, 17, 19, 19], "at_400_°C_where_the_cycles_give_no_growth": {"left_on_each_nm2": {"CCHCHC*": 2.7, "CCHCHCHC*": 1.4, "CCH2CH2CCCHCHC*": 0.12}}}, "r²SCAN+rVV10": {"outcomes": {"50 to 650 °C": "no growth of Ir, with solid C favoured"}, "°C": [100, 150, 200, 250, 300, 350, 400], "Ir in a cycle": [0, 0, 0, 0, 0, 0, 0], "Ir from the precursor alone, with no sink for its carbon": [0, 0, 0, 0, 0.0072, 0, 0], "Ir from the precursor alone, if its residues can form solids, and its carbon graphite, with no barrier": [0, 0, 0, 0, 0.0072, 0, 0], "C left in broken ligands by its first dose": [8.4, 8.5, 8.6, 11, 19, 20, 20], "at_400_°C_where_the_cycles_give_no_growth": {"left_on_each_nm2": {"CCHCHC*": 2.3, "CCHCHCHC*": 1.5, "CCH2CH2CCCHCHC*": 0.4}}}, "optB88-vdW": {"outcomes": {"50 to 625 °C": "no growth of Ir, with solid C favoured", "650 °C": "self-limited growth, with solid C favoured"}, "°C": [100, 150, 200, 250, 300, 350, 400], "Ir in a cycle": [0, 0, 0, 0, 0, 0, 0], "Ir from the precursor alone, with no sink for its carbon": [0, 0, 0, 0.013, 0, 0, 0], "Ir from the precursor alone, if its residues can form solids, and its carbon graphite, with no barrier": [0, 0, 0, 0.013, 0, 0, 0], "C left in broken ligands by its first dose": [8.3, 8.3, 8.4, 9.4, 16, 19, 21], "at_400_°C_where_the_cycles_give_no_growth": {"left_on_each_nm2": {"CCHCHC*": 1.8, "CCHCHCHC*": 1.5, "CCH2CH2CCCHCHC*": 0.78}}}, "RPBE": {"outcomes": {"50 to 575 °C": "no growth of Ir", "600 to 650 °C": "no growth of Ir, with solid C favoured"}, "°C": [100, 150, 200, 250, 300, 350, 400], "Ir in a cycle": [0, 0, 0, 0, 0, 0, 0], "Ir from the precursor alone, with no sink for its carbon": [0, 0, 0, 0, 0, 0, 0], "Ir from the precursor alone, if its residues can form solids, and its carbon graphite, with no barrier": [0, 0, 0, 0, 0, 0, 0], "C left in broken ligands by its first dose": [0, 0, 0, 0, 0, 0, 0], "at_400_°C_where_the_cycles_give_no_growth": {"left_on_each_nm2": {"C*": 0.74, "O*": 0.11}, "most_limiting_step": "The face is still slowly filling with C, of which the doses remove less than they bring."}}, "rev-vdW-DF2, if every adsorbate crowds every other": {"50 °C": "no growth of Ir", "75 to 600 °C": "no growth of Ir, with solid C favoured", "625 to 650 °C": "unlimited growth, with solid C favoured"}}, "one_simulated_cycle": {"about": "Cycle 100 of rev-vdW-DF2's simulation at 400 °C, on each nm². Only the largest amounts are given.", "doses": [{"dose": "Ir(cod)Cp", "gases_given_off_less_taken_up": {}, "left_after_its_purge": {"CCHCHC*": 2.7, "CCHCHCHC*": 1.4, "CCH2CH2CCCHCHC*": 0.12}}, {"dose": "CH3OH", "gases_given_off_less_taken_up": {}, "left_after_its_purge": {"CCHCHC*": 2.7, "CCHCHCHC*": 1.4, "CCH2CH2CCCHCHC*": 0.12}}]}, "simulated_window_up_to_400_°C": {"rev-vdW-DF2": "none", "r²SCAN+rVV10": "none", "optB88-vdW": "none", "RPBE": "none", "agreement": "No functional has one.", "rev-vdW-DF2, if every adsorbate crowds every other": "none"}}